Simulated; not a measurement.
{"material": "amorphous SiO₂/largely crystalline HfO₂ with an oxide layer of 75% Th and 25% Sr", "family": "dipole layers between amorphous silica and largely crystalline hafnia", "design": {"dopant": "Sr", "codopant": "Th", "share": 75}, "added_cations_1e14_per_cm2": {"Sr": 1.81, "Th": 5.44}, "method": "Learned potentials made this structure. NEP89 quenched the two films, and PET-MAD relaxed them, and then, with every mass set to 25 u, melted the middle of the stack at 5000 K, held it at 3200 K for 4.5 ps, cooled it to 1400 K in 9 ps and then to 100 K, and relaxed it. r²SCAN at 500 eV (PAW, Γ point, dipole correction) then relaxed it for up to 12 steps, towards 0.12 eV/Å. Atoms tagged 0 stayed where the potentials put them, and those tagged 2 moved as one body. The undoped stacks' and crystalline oxides' values were calculated beforehand in the DFT code, with the same PAW files. A threshold shift is the vacuum step of a blank, which is the same stack with a layer of HfO₂, less this stack's.", "check_against_measurements": "This method missed its check: for six elements, differences between mean shifts were 0.32 V off, where 0.25 was allowed and predicting no change gives 0.44. That supports a large change's direction, and not its size. The other quantities are unchecked. Measured with Sr alone, in other stacks: the most negative of five caps of unknown dose (Kirsch et al., Applied Physics Letters, 2008), whose shifts were 0.25 to 0.6 V in size (Sivasubramani et al., VLSI Symposium 2007). No measured shift was compared for Th.", "limits": "There is no silicon channel, gate metal or fixed charge, and the layer was put at the interface by hand. The potentials have no explicit long-range electrostatics. PET-MAD's energies favour large dipoles more than r²SCAN's do, so it probably exaggerates differences between layers. The slab's free faces can set its gap. The melt's height is fixed by an assumed volume for each oxide, which the added thickness mostly repeats.", "note": "This is one small glass. Its step scatters from glass to glass by 0.6 to 1.2 V, depending on the layer, so only the mean of many is a prediction. A state's shares are as the DFT code divides it among the atoms, and another division would give other shares.", "zero_of_the_shifts": "The blank only adds HfO₂ to HfO₂, which should shift nothing, yet its vacuum step lies 0.26 ± 0.05 V from that of the stack with no layer, for an unknown cause. So the zero of these shifts is unsure by about that much, and those from the blank were mostly more negative than the measured ones.", "threshold_shift_of_all_cells_V": {"mean": -0.555, "standard_error": 0.072, "cells": 128, "mean_from_the_stack_with_no_layer": -0.291}, "r2SCAN": {"vacuum_step_hafnia_less_silica_eV": 0.024, "slab_gap_eV": 3.749, "highest_filled_state_shares": {"O": 0.96, "Si": 0.0, "Hf": 0.04, "Th": 0.0, "Sr": 0.0}, "lowest_empty_state_shares": {"O": 0.34, "Si": 0.01, "Hf": 0.4, "Th": 0.24, "Sr": 0.0}, "threshold_shift_V": -1.314, "largest_force_left_eV_per_angstrom": 0.116, "dopants": {"Sr": {"effective_coordination_number": 6.13, "oxygen_bond_angstrom": 2.626, "share_of_its_oxygens_on_Si": 0.54, "share_of_its_oxygens_on_Hf": 0.38}, "Th": {"effective_coordination_number": 6.26, "oxygen_bond_angstrom": 2.367, "share_of_its_oxygens_on_Si": 0.32, "share_of_its_oxygens_on_Hf": 0.68}}, "Si_O_Si_bridges": 42, "oxygens_on_one_Si": 12, "O_O_bonds": 0}, "structure_from_the_learned_potentials": {"cell_angstrom": [10.5, 10.5, 30.0], "elements": "O Si O Si O O O Si Si Si Si O O O O O O O Si O O O O O O O O Si Si O O O Si Si Si Si O O O O O Si O Si Si O O Si O O O Si Si Si O O Si O O O O O O O O O O Si Si O O Si O O O Hf Hf O O O O Hf Hf O O Hf O O O Hf Hf O Hf O O O O O O Hf Hf Hf O Hf Hf O O O O O O O O O Hf Hf Hf O O O O Hf Hf O O O Hf O O Hf O Hf Hf O Hf O O O O Hf O O O O Th O Sr Sr O O O O O O Th O Th O O Th Th O O Th O O", "tags": "0001110010001000011100110010001011000011000011100001111111001111101111101221112211222212211111211122221112111111111222212222221111212121221222221111111111111111111111", "positions_angstrom": [[5.39, 8.342, 5.957], [2.246, 3.444, 6.041], [2.34, 6.485, 8.025], [2.515, 9.222, 11.48], [8.916, 4.814, 10.824], [4.946, 8.353, 16.262], [1.194, 2.421, 5.323], [0.856, 8.887, 6.539], [7.411, 4.501, 10.134], [4.861, 2.137, 6.655], [2.404, 6.354, 6.396], [0.125, 1.775, 7.648], [9.819, 9.101, 10.38], [1.341, 10.381, 6.102], [5.27, 7.155, 8.272], [6.27, 3.005, 6.667], [5.158, 4.375, 8.516], [0.299, 8.916, 18.757], [2.666, 1.669, 10.879], [6.179, 8.109, 13.091], [3.773, 2.955, 5.748], [7.704, 4.504, 8.551], [9.84, 7.318, 12.496], [1.123, 3.762, 14.159], [3.962, 6.274, 6.027], [1.108, 8.76, 8.137], [2.398, 8.136, 10.274], [6.443, 4.4, 7.52], [5.823, 9.786, 6.57], [7.312, 9.922, 5.982], [7.854, 0.223, 10.695], [1.628, 7.661, 5.801], [9.527, 1.012, 16.704], [4.267, 5.471, 13.377], [0.986, 2.712, 8.628], [5.941, 8.342, 9.128], [6.418, 5.698, 6.528], [5.719, 9.681, 8.199], [3.987, 2.613, 10.619], [1.106, 9.319, 12.26], [4.353, 1.982, 8.206], [0.433, 1.247, 6.145], [5.031, 0.62, 6.097], [8.786, 10.09, 6.534], [10.086, 8.808, 11.974], [5.248, 8.456, 10.578], [3.643, 8.911, 12.593], [1.553, 7.498, 9.038], [9.752, 8.802, 6.271], [9.444, 0.815, 5.682], [1.853, 4.984, 5.706], [1.829, 3.755, 12.711], [0.002, 5.048, 10.391], [4.903, 8.014, 12.103], [3.07, 0.139, 10.926], [2.003, 2.189, 12.257], [8.097, 0.482, 12.318], [3.373, 4.229, 12.775], [0.121, 3.906, 9.275], [8.699, 10.322, 8.15], [7.546, 8.326, 9.412], [4.271, 6.533, 12.153], [8.838, 1.909, 12.596], [0.42, 6.496, 9.758], [1.571, 1.769, 9.747], [2.088, 3.343, 7.64], [0.979, 4.66, 11.647], [8.486, 9.655, 9.618], [4.992, 2.982, 9.38], [6.447, 3.071, 10.263], [9.06, 9.751, 12.827], [5.295, 6.881, 6.67], [6.497, 4.395, 20.968], [7.79, 0.583, 24.673], [7.462, 9.333, 22.86], [5.08, 5.748, 20.491], [4.484, 9.849, 17.491], [10.194, 2.229, 15.777], [10.23, 0.588, 24.622], [4.933, 9.34, 22.663], [9.006, 3.016, 19.82], [1.699, 0.074, 18.918], [1.099, 4.083, 23.148], [2.539, 4.082, 24.675], [4.98, 7.588, 24.622], [8.935, 5.834, 24.248], [8.341, 10.064, 19.701], [7.79, 4.083, 24.677], [2.212, 2.333, 22.86], [7.72, 1.477, 19.615], [6.958, 8.266, 19.366], [8.008, 7.142, 14.982], [4.739, 2.105, 20.518], [0.763, 0.205, 20.698], [2.54, 0.582, 24.674], [1.818, 6.716, 16.948], [5.684, 9.719, 18.987], [2.873, 8.897, 18.539], [7.462, 2.335, 22.861], [3.684, 5.833, 24.249], [3.685, 9.332, 24.248], [6.349, 4.085, 23.15], [0.897, 7.606, 20.936], [9.687, 3.784, 17.905], [9.972, 9.1, 20.599], [2.212, 9.333, 22.86], [3.205, 1.192, 19.803], [6.123, 5.121, 16.405], [2.993, 0.734, 17.163], [0.894, 4.138, 21.067], [1.15, 3.209, 18.068], [8.677, 7.452, 20.31], [5.845, 0.412, 16.356], [3.888, 3.93, 20.443], [1.436, 7.293, 18.872], [1.098, 0.584, 23.149], [8.936, 2.334, 24.25], [10.23, 4.089, 24.619], [10.184, 2.34, 22.664], [7.598, 8.021, 17.439], [7.79, 7.583, 24.674], [1.1, 7.584, 23.146], [8.935, 9.333, 24.249], [2.539, 7.582, 24.672], [10.184, 9.343, 22.663], [10.183, 5.842, 22.663], [2.059, 4.252, 19.564], [8.254, 5.134, 18.524], [0.316, 5.471, 18.97], [9.142, 3.051, 14.208], [2.212, 5.832, 22.86], [7.766, 6.133, 16.796], [6.349, 7.584, 23.148], [6.388, 0.991, 21.037], [6.349, 0.583, 23.148], [9.132, 4.864, 13.588], [7.462, 5.833, 22.862], [10.231, 7.588, 24.619], [3.656, 3.92, 17.262], [3.685, 2.332, 24.25], [4.934, 2.339, 22.666], [4.98, 4.088, 24.621], [4.98, 0.585, 24.62], [4.933, 5.842, 22.665], [6.988, 9.287, 15.172], [5.972, 2.275, 18.85], [5.514, 2.522, 12.957], [0.514, 6.216, 14.766], [3.08, 6.073, 19.389], [8.433, 1.942, 17.562], [7.34, 2.828, 14.874], [0.3, 0.712, 17.618], [6.769, 0.378, 13.223], [6.092, 7.431, 21.046], [2.267, 2.532, 16.108], [5.783, 4.94, 13.545], [9.028, 5.237, 20.719], [9.41, 4.906, 16.265], [3.484, 5.961, 14.698], [4.048, 6.241, 16.929], [7.684, 6.27, 12.805], [8.821, 10.392, 15.834], [5.718, 6.561, 18.721], [5.834, 2.806, 16.559], [4.197, 2.435, 15.046], [6.604, 5.64, 10.873]]}, "structure_after_r2SCAN": {"cell_angstrom": [10.5, 10.5, 30.0], "elements": "O Si O Si O O O Si Si Si Si O O O O O O O Si O O O O O O O O Si Si O O O Si Si Si Si O O O O O Si O Si Si O O Si O O O Si Si Si O O Si O O O O O O O O O O Si Si O O Si O O O Hf Hf O O O O Hf Hf O O Hf O O O Hf Hf O Hf O O O O O O Hf Hf Hf O Hf Hf O O O O O O O O O Hf Hf Hf O O O O Hf Hf O O O Hf O O Hf O Hf Hf O Hf O O O O Hf O O O O Th O Sr Sr O O O O O O Th O Th O O Th Th O O Th O O", "tags": "0001110010001000011100110010001011000011000011100001111111001111101111101221112211222212211111211122221112111111111222212222221111212121221222221111111111111111111111", "positions_angstrom": [[5.39, 8.342, 5.957], [2.246, 3.444, 6.041], [2.34, 6.485, 8.025], [2.507, 9.242, 11.479], [8.91, 4.818, 10.797], [4.868, 8.326, 16.202], [1.194, 2.421, 5.323], [0.856, 8.887, 6.539], [7.404, 4.495, 10.125], [4.861, 2.137, 6.655], [2.404, 6.354, 6.396], [0.125, 1.775, 7.648], [9.806, 9.121, 10.372], [1.341, 10.381, 6.102], [5.27, 7.155, 8.272], [6.27, 3.005, 6.667], [5.158, 4.375, 8.516], [0.252, 8.951, 18.676], [2.63, 1.696, 10.897], [6.144, 8.042, 13.064], [3.773, 2.955, 5.748], [7.704, 4.504, 8.551], [9.812, 7.378, 12.496], [1.169, 3.876, 14.198], [3.962, 6.274, 6.027], [1.108, 8.76, 8.137], [2.393, 8.168, 10.258], [6.443, 4.4, 7.52], [5.823, 9.786, 6.57], [7.312, 9.922, 5.982], [7.796, 0.214, 10.679], [1.628, 7.661, 5.801], [9.625, 0.814, 16.518], [4.286, 5.465, 13.265], [0.986, 2.712, 8.628], [5.941, 8.342, 9.128], [6.418, 5.698, 6.528], [5.719, 9.681, 8.199], [3.947, 2.639, 10.601], [1.098, 9.36, 12.245], [4.353, 1.982, 8.206], [0.433, 1.247, 6.145], [5.031, 0.62, 6.097], [8.786, 10.09, 6.534], [10.072, 8.866, 11.976], [5.239, 8.502, 10.562], [3.627, 8.882, 12.584], [1.553, 7.498, 9.038], [9.752, 8.802, 6.271], [9.444, 0.815, 5.682], [1.853, 4.984, 5.706], [1.811, 3.803, 12.728], [-0.004, 5.053, 10.39], [4.879, 7.996, 12.063], [3.071, 0.176, 10.977], [1.928, 2.235, 12.247], [8.0, 0.488, 12.311], [3.368, 4.232, 12.701], [0.121, 3.906, 9.275], [8.699, 10.322, 8.15], [7.545, 8.32, 9.394], [4.261, 6.512, 12.022], [8.56, 1.988, 12.595], [0.416, 6.499, 9.742], [1.568, 1.751, 9.73], [2.088, 3.343, 7.64], [0.963, 4.703, 11.655], [8.468, 9.663, 9.622], [4.98, 2.988, 9.388], [6.43, 3.071, 10.258], [9.075, 9.85, 12.805], [5.295, 6.881, 6.67], [6.354, 4.381, 20.893], [7.692, 0.584, 24.595], [7.363, 9.334, 22.782], [4.942, 5.741, 20.416], [4.453, 9.812, 17.468], [10.14, 1.888, 15.362], [10.132, 0.588, 24.544], [4.835, 9.34, 22.586], [8.808, 2.977, 19.761], [1.7, 0.07, 18.849], [1.001, 4.084, 23.071], [2.441, 4.082, 24.597], [4.882, 7.588, 24.544], [8.837, 5.834, 24.171], [8.265, 9.976, 19.632], [7.691, 4.084, 24.6], [2.114, 2.334, 22.783], [7.612, 1.366, 19.496], [6.894, 8.19, 19.292], [7.989, 6.997, 14.94], [4.683, 2.123, 20.46], [0.667, 0.226, 20.582], [2.442, 0.583, 24.597], [1.678, 6.732, 16.842], [5.691, 9.705, 18.927], [2.824, 8.888, 18.468], [7.364, 2.335, 22.784], [3.586, 5.833, 24.172], [3.587, 9.332, 24.171], [6.251, 4.085, 23.072], [0.803, 7.583, 20.842], [9.547, 3.693, 17.947], [9.916, 9.1, 20.516], [2.114, 9.334, 22.782], [3.17, 1.129, 19.857], [5.931, 5.041, 16.358], [3.162, 0.861, 17.237], [0.81, 4.139, 20.965], [0.98, 3.054, 18.039], [8.615, 7.416, 20.228], [5.829, 0.342, 16.314], [3.779, 3.917, 20.299], [1.324, 7.272, 18.783], [1.0, 0.584, 23.072], [8.837, 2.334, 24.172], [10.132, 4.089, 24.541], [10.086, 2.341, 22.587], [7.476, 7.878, 17.351], [7.692, 7.584, 24.596], [1.001, 7.584, 23.069], [8.837, 9.334, 24.171], [2.441, 7.582, 24.595], [10.085, 9.343, 22.585], [10.085, 5.842, 22.586], [1.947, 4.219, 19.44], [8.172, 5.139, 18.459], [0.22, 5.424, 18.834], [8.873, 3.063, 14.297], [2.114, 5.832, 22.782], [7.598, 5.983, 16.716], [6.251, 7.584, 23.071], [6.334, 0.988, 20.959], [6.25, 0.583, 23.07], [9.068, 4.801, 13.495], [7.364, 5.833, 22.785], [10.132, 7.589, 24.542], [3.425, 3.913, 17.134], [3.586, 2.333, 24.173], [4.836, 2.339, 22.588], [4.881, 4.088, 24.544], [4.882, 0.585, 24.543], [4.835, 5.842, 22.587], [6.912, 9.201, 15.184], [5.908, 2.217, 18.747], [5.463, 2.448, 12.935], [0.297, 6.224, 14.755], [2.951, 6.067, 19.292], [8.666, 1.753, 17.506], [7.072, 2.753, 14.886], [0.577, 0.564, 17.192], [6.681, 0.262, 13.202], [6.01, 7.405, 20.963], [2.05, 2.396, 16.01], [5.798, 4.912, 13.408], [8.91, 5.24, 20.676], [9.136, 4.52, 16.141], [3.567, 6.02, 14.587], [3.922, 6.231, 16.824], [7.669, 6.268, 12.741], [8.823, 10.108, 15.878], [5.586, 6.517, 18.654], [5.502, 2.696, 16.507], [3.984, 2.317, 14.914], [6.6, 5.677, 10.786]]}, "run_times": ["melt and quench of 2 cells with the learned potential PET-MAD, 64 runs (166 atoms): 2,112 to 5,669 s each on 4 vCPUs (AMD EPYC, Intel Xeon).", "r²SCAN relaxation, 128 runs (166 atoms): 172 to 1,540 s each on 16 vCPUs (AMD EPYC, Intel Xeon).", "HSE06 single point, 4 runs (166 atoms): 456 to 964 s each on 16 vCPUs (AMD EPYC, Intel Xeon)."]}